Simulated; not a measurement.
{"formula": "La5Ag2C2", "space_group": "Pbam", "property": "electric field gradients and quadrupole couplings", "method": {"name": "r²SCAN", "program": "dft", "known_error": "In our tests on 74 crystals, none a known magnet or with a U, 83 quadrupole couplings lay typically 10% from the measured ones, but small ones can be far off, and in four salts with nearly degenerate d orbitals Fe's Mössbauer splittings were mostly 1.6 to 3 times too large."}, "notes": ["The gradients are for atoms at rest. Vzz is the tensor's principal value of largest size. A coupling is the size of eQVzz/h, for the isotope's tabulated quadrupole moment Q (Stone, IAEA, INDC(NDS)-0833, 2021). A site's number counts its element's sites in the structure's order.", "The gradients are those of the magnetic state, whose order, uneven filling of the orbitals or slight distortion can give a site a gradient or an asymmetry that the structure's symmetry forbids. Where it makes a site's atoms differ, the largest is given. An NQR line leaves out the hyperfine field of that order, which would split it.", "The remaining notes are on the crystal's structure and ground state.", "r²SCAN can give a metal moments that are too large, or that the real one lacks, and can choose the wrong order."], "caution": "Some of these results are doubtful; see the notes after them.", "structure": {"cell": {"a": 9.088, "b": 13.386, "c": 4.036}, "sites": [["La", "2a", 0, 0, 0], ["La", "4g", 0.165, 0.2982, 0], ["La", "4h", 0.1559, 0.5607, 0.5], ["Ag", "4h", 0.0495, 0.824, 0.5], ["C", "4g", 0.0394, 0.4557, 0]], "relaxed_in": "r²SCAN", "starting_structure": "a guess, made by putting other elements into another crystal's structure, and relaxing or resizing it with learned potentials"}, "values": {"sites": {"La1": {"Vzz_1e21_V_per_m2": 15.0, "asymmetry": 0.3, "Vzz_axis": "at 88° to its shortest bond (to Ag)", "isotope": "139La", "quadrupole_coupling_size_MHz": 74.6, "highest_NQR_line_MHz": 15.8}, "La2": {"Vzz_1e21_V_per_m2": -12.7, "asymmetry": 0.71, "Vzz_axis": "towards a neighbouring C", "isotope": "139La", "quadrupole_coupling_size_MHz": 63.3, "highest_NQR_line_MHz": 12.8}, "La3": {"Vzz_1e21_V_per_m2": -4.45, "asymmetry": 0.47, "Vzz_axis": "along c", "isotope": "139La", "quadrupole_coupling_size_MHz": 22.2, "highest_NQR_line_MHz": 4.65}, "Ag": {"Vzz_1e21_V_per_m2": 9.38, "asymmetry": 0.7}, "C": {"Vzz_1e21_V_per_m2": -2.79, "asymmetry": 0.45}}}, "ground_state": {"method": "r²SCAN", "program": "dft", "energy_above_hull_meV_per_atom": 0, "magnetic_order": "ferromagnetic", "kind_of_order_is_decided_in_this_method": false}, "notes_on_the_results": {"notes": ["At Ag and C, a coarser mesh of k-points may change the gradient by up to a quarter, or by 0.04 × 10²¹ V/m² where it is small.", "The remaining notes are on the crystal's structure and ground state.", "The magnetic order is undecided, since the lowest states are too close to rank with confidence."]}, "run_times": {"this_property": ["r²SCAN single point with electric field gradients, 2 runs (18 atoms, spin-polarised): 1.8 min (180 k-points) and 4.8 min (384 k-points) on 16 vCPUs (Intel Xeon)."]}}